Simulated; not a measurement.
{"material": "A free film of polar orthorhombic (Pca2₁) ZrO2 with (001) faces, 2 layers of cations thick, at its crystal's own lattice, with 2 × (H2O taken up) on each face of the cell", "series": ["A free film of polar orthorhombic (Pca2₁) ZrO2 with (001) faces, 2 layers of cations thick, at its crystal's own lattice, with both faces ended alike. What changes is the ending.", "A free film of polar orthorhombic (Pca2₁) ZrO2 with (001) faces, at its crystal's own lattice, with 2 × (H2O taken up) on each face of the cell. What changes is the thickness.", "A free film of polar orthorhombic (Pca2₁) ZrO2 with (001) faces, 2 layers of cations thick, at its crystal's own lattice, with 2 × (H2O taken up) on each face of the cell. What changes is what cancels the polarisation's bound charge.", "A free film of a compound in the phase polar orthorhombic (Pca2₁) with (001) faces, 2 layers of cations thick, at its crystal's own lattice, with 2 × (H2O taken up) on each face of the cell. What changes is the compound.", "A free film of ZrO2 with faces that come from the fluorite cube's {100}, 2 layers of cations thick, at its crystal's own lattice, with 2 × (H2O taken up) on each face of the cell. What changes is the phase and its face."], "method": "Plane-wave PAW DFT in VASP 6.6.1, with static nuclei and a 600 eV cutoff, on a neutral periodic film of Zr4O12H8 with 14 Å of vacuum and a dipole correction. It was cut from the crystal's r²SCAN+rVV10 structure (indexed on a cell of 5.273, 5.062 and 5.085 Å at 90.0°, 90.0° and 90.0°), with a face of 5.062 × 5.273 Å at 90.0°. Energies are on a 2×2 k-mesh that is shifted off Γ. Levels are on a 2×2 one with Γ, which can miss a band's edge, and so are HSE06's energies, as differences from r²SCAN+rVV10's. One-shot HSE06 is HSE06's energy and levels on r²SCAN+rVV10's orbitals, without self-consistency. There is no vibrational energy, substrate or electrode. The learned potential PET-MAD, with an electrostatic term of ours, relaxed 1086 arrangements of a face on 1 cut of the crystal, with the inside held, and then 62 whole films. It also relaxed 1 start made from the forms that like films take at another thickness or strain, in a smaller cell or in a like compound. This film comes from such a start. With steps from PET-MAD, r²SCAN+rVV10 relaxed 5 structures, and this is the lowest that keeps the phase. The others ended -0.31, -0.36, -0.36 and -0.36 eV from it. One that only DFT keeps may have little or no barrier against leaving its phase. No larger cell was searched, and no other phase unless this film or a like one fell into it. Every atom was free, with no symmetry. The other functionals' values are single points on that structure and on its crystal's. By our own marks, a film keeps its phase if at most a twentieth of its middle layers' bonds break, as few are new, and as vectors they lie within 0.35 Å of the crystal's on average. A bond that moves by over 1.2 Å counts as broken.", "known_errors": ["r²SCAN+rVV10's adsorption energies of water, with no vibrations, against 10 heats measured on oxides' powders: 39% off on average (our mark is 25%), and 10 are too large in size; the changes between them are 59% off (mark 50%), and 26 of 33 go the right way. This missed our marks.", "r²SCAN+rVV10's adsorption energies of water and ammonia, with no vibrations, against 6 from thermal desorption off single faces of TiO2 and MgO: 24% off on average (our mark is 25%), and 5 are too large in size; the changes between them are 40% off (mark 50%), and 6 of 6 go the right way. This met our marks.", "r²SCAN+rVV10's surface energies with water, against 7 measured on powders: 62% off on average (our mark is 25%), and 0 are too large in size; the changes between them are 92% off (mark 50%), and 13 of 17 go the right way. This missed our marks.", "The crystals' ionisation energies in HSE06, one-shot or self-consistent, against 9 from photoemission on oxides and GaN: 7% off on average (our mark is 10%), and 3 are too large in size; the changes between them are 71% off (mark 50%), and 24 of 27 go the right way. This missed our marks.", "A search with twice the effort, from another seed, found a lower form, by over 0.02 J/m², in 3 of 34 films with an ending or moved ions that keep their phase. The largest gain was 0.09 J/m², or 8% of their mean surface energy.", "The records give the forms so found, but a film with no such start may have missed as much.", "With hydrogen on the faces, the levels depend on which of several nearly tied arrangements is lowest. In 33 of our first 94 watered films with several forms, those within 0.1 eV of each other differed by over 0.5 eV in the vacuum's step, and by up to 1.9 eV, or 30% of an ionisation energy.", "In PBEsol, Quantum ESPRESSO's energies for each area differ from VASP's by 1.1% on average, in 82 of our bare films.", "On average over the 319 of our bare ZrO2 films that had both, one-shot HSE06 differs from self-consistent HSE06 by 0.2% in the energy for each area, +0.05 eV (+0.6%) in the ionisation energy and +0.12 eV (+2.4%) in the gap."], "doubts": ["Some of these results are doubtful; see the notes after them."], "thickness_at_the_crystal's_density_nm": 0.51, "r²SCAN+rVV10_phase": "Of the 14 bonds that its middle has as cut, it has broken 0, and it has made 0 new. As vectors they lie 0.22 Å from the crystal's. The coordination there is 7.1. So it keeps its phase. It is only metastable, as another film that was found lies 0.36 eV a cell (91 meV per cation) lower in r²SCAN+rVV10, at the same lattice. Of the 14 bonds that that one's middle has as cut, it has broken 2, and it has made 0 new. As vectors they lie 0.54 Å from the crystal's. The coordination there is 6.6. So it has left its phase, as it was cut.", "energies": {"about": "The film's energy over that of its crystal and the gases, for the area of its two faces, so it's their mean. The cell takes up 4 H2O, as free molecules at 0 K.", "excess_energy_J_per_m2": {"r²SCAN+rVV10": -0.092, "r²SCAN": -0.115, "PBEsol": -0.15, "LDA": -0.477, "one-shot HSE06": 0.029, "HSE06": 0.022}, "the_compound's_usual_phase": "monoclinic (P2₁/c)", "the_film's_energy_over_that_phase's_crystal_and_the_gases_meV_per_cation": {"r²SCAN+rVV10": -42.1, "r²SCAN": -45.5, "PBEsol": -72.5, "LDA": -357.3, "one-shot HSE06": 86.2, "HSE06": 81.1}, "its_own_crystal's_part_of_that_meV_per_cation": {"r²SCAN+rVV10": 34.8, "r²SCAN": 50.0, "PBEsol": 52.3, "LDA": 40.1, "one-shot HSE06": 62.4, "HSE06": 62.7}, "coverage": "7.49 × (H2O taken up) per nm²", "energy_of_the_change_from_the_bare_film_eV": {"for": "each (H2O taken up)", "r²SCAN+rVV10": -1.376, "r²SCAN": -1.194, "PBEsol": -1.179, "LDA": -1.688, "one-shot HSE06": -0.947, "HSE06": -0.953, "methods_agree_on_the_sign": "yes"}}, "r²SCAN+rVV10_stress": {"about": "The film's stress beyond its crystal's, as the mean of its two faces. It's positive where a face would shrink, and x is along the cell's first axis.", "excess_stress_N_per_m": {"xx": -1.42, "yy": 1.26, "xy": -0.05}}, "r²SCAN+rVV10_polarisation": {"the_crystal's_bound_charge_by_formal_charges": "0.91 e on each face of the cell (55 μC/cm²), positive on the bottom", "cations'_mean_shift_against_the_anions_along_x_y_and_the_normal_A": {"in_the_crystal": [0.0, 0.0, -0.289], "in_the_film's_middle": [0.038, 0.042, -0.082]}, "about_that_shift": "The film's is only rough, and can be about 0.1 Å off. It's taken from the anions that are bonded to its middle cations, so it weighs them unevenly and takes in the next layers too."}, "levels_eV": {"the_top's_vacuum_over_the_bottom's": {"r²SCAN+rVV10": 0.26, "r²SCAN": 0.26, "PBEsol": 0.2, "LDA": 0.2, "HSE06": 0.32}, "about_the_edges": "Against the vacuum beside each face. The film's own edges are its last filled and first empty levels, wherever in the film they lie. The crystal's edges are those of the bulk, placed by the mean potential at the middle layers' cations, so they leave out surface states and confinement.", "the_film's_own_edges": {"r²SCAN+rVV10": {"top": {"ionisation_energy": 5.86, "electron_affinity": 1.42}, "bottom": {"ionisation_energy": 5.6, "electron_affinity": 1.16}, "gap": 4.44}, "one-shot HSE06": {"top": {"ionisation_energy": 6.62, "electron_affinity": 0.92}, "bottom": {"ionisation_energy": 6.36, "electron_affinity": 0.66}, "gap": 5.7}, "HSE06": {"top": {"ionisation_energy": 6.61, "electron_affinity": 1.05}, "bottom": {"ionisation_energy": 6.29, "electron_affinity": 0.73}, "gap": 5.56}}, "the_crystal's_edges": {"r²SCAN+rVV10": {"top": {"ionisation_energy": 6.0, "electron_affinity": 1.62}, "bottom": {"ionisation_energy": 5.74, "electron_affinity": 1.36}, "gap": 4.38}, "one-shot HSE06": {"top": {"ionisation_energy": 6.75, "electron_affinity": 1.14}, "bottom": {"ionisation_energy": 6.49, "electron_affinity": 0.88}, "gap": 5.61}, "HSE06": {"top": {"ionisation_energy": 6.76, "electron_affinity": 1.25}, "bottom": {"ionisation_energy": 6.44, "electron_affinity": 0.94}, "gap": 5.51}}}, "r²SCAN+rVV10_structure": {"about": "Coordinations are Hoppe's effective ones, with their weighted bond lengths. An anion's charge is Bader's, with its hydrogens'. A face's anions are those down to 1.2 Å under its outer layer of cations.", "space_group_within_0.05_A": "P1", "its_cut_leaves_two_like_faces": false, "the_crystal": {"coordination": 6.8, "bond_A": 2.148, "bader_charge_e": 2.68, "anions": ["4 O on 3 cations at 2.12 Å, -1.33 e", "4 O on 4 cations at 2.19 Å, -1.35 e"]}, "layers_of_cations_from_the_top": {"coordination": [7.6, 6.6], "bond_A": [2.211, 2.145], "bader_charge_e": [2.71, 2.69]}, "spacings_between_them_A": [2.601], "their_changes_from_the_crystal's_percent": [2.3], "each_face's_anions_and_any_foreign_ones_inside": {"top": ["2 O on 3 cations at 2.11 Å, -1.30 e", "4 OH on 2 cations at 2.23 Å, -0.68 e"], "bottom": ["4 OH on 2 cations at 2.22 Å, -0.70 e"]}, "cell_A": [[5.062, 0.0, 0.0], [0.0, 5.273, 0.0], [0.0, 0.0, 20.8]], "fractional_positions": {"H": "0.0161 0.2594 0.6641; 0.9815 0.7626 0.6624; 0.6958 0.4906 0.6240; 0.2954 0.9911 0.6229; 0.2132 0.4018 0.3749; 0.7349 0.0389 0.3714; 0.0175 0.7132 0.3470; 0.5147 0.7174 0.3359", "O": "0.0640 0.1960 0.6224; 0.9293 0.6984 0.6210; 0.5607 0.3597 0.6144; 0.4298 0.8597 0.6124; 0.9403 0.3485 0.5130; 0.0432 0.8474 0.5088; 0.4517 0.2363 0.4978; 0.5349 0.7323 0.4947; 0.0800 0.2816 0.3903; 0.9300 0.7756 0.3850; 0.5889 0.1553 0.3809; 0.4201 0.6603 0.3733", "Zr": "0.7443 0.0342 0.5624; 0.2519 0.5338 0.5615; 0.7330 0.4599 0.4374; 0.2728 0.9664 0.4363"}}, "notes_on_the_results": {"doubts": ["By formal charges, the crystal's polarisation and any moved ions leave over 11 μC/cm² on each face. So its energy and stress include those of the field and the changed polarisation throughout it, and aren't its faces' own.", "Any faces with which it leaves its phase are passed over, so its faces needn't be those that it has at other thicknesses.", "Its polar shift is only rough, and can be off by up to 40% of the crystal's. It's taken from its middle cations' bonded anions alone, as the film is too thin or too rearranged for their whole cages.", "No barrier towards the lower film was calculated, so this one may only rest on a shoulder on the way there.", "The bare film leaves this phase, so the energy of the change from it includes that, and is only rough. "]}, "run_times": ["a crystal's r²SCAN+rVV10 relaxation in VASP, with steps from PET-MAD, 10 runs (12 to 24 atoms): 274 to 1,537 s each on 16 vCPUs (AMD EPYC, Intel Xeon).", "a search of the faces with the learned potential PET-MAD, 5 runs (12 to 24 atoms): 195 to 454 s each on 16 vCPUs (AMD EPYC, Intel Xeon).", "a film's r²SCAN+rVV10 relaxation in VASP, with steps from PET-MAD, 4 runs (12 atoms): 154 to 1,291 s each on 8 vCPUs (AMD EPYC, Intel Xeon).", "a film's r²SCAN+rVV10 relaxation in VASP, with steps from PET-MAD, 5 runs (24 atoms): 206 to 664 s each on 16 vCPUs (AMD EPYC, Intel Xeon).", "relaxations with the learned potential PET-MAD, 3 runs (12 to 24 atoms): 31 to 39 s each on 8 vCPUs (AMD EPYC).", "a film's single points in VASP, in r²SCAN+rVV10, r²SCAN, PBEsol and the LDA, with Bader's charges by critic2 (24 atoms): 432 s on 16 vCPUs (Intel Xeon).", "a film's one-shot HSE06 single point in VASP, after one in r²SCAN+rVV10, 2 runs (12 to 24 atoms): 114 to 154 s each on 16 vCPUs (AMD EPYC, Intel Xeon).", "a film's HSE06 single point in VASP, after one in r²SCAN+rVV10, 2 runs (12 to 24 atoms): 417 to 660 s each on 16 vCPUs (AMD EPYC).", "a crystal's single points in VASP, in r²SCAN+rVV10, r²SCAN, PBEsol and the LDA, with Bader's charges by critic2 (12 atoms): 222 s on 8 vCPUs (AMD EPYC).", "a crystal's one-shot HSE06 single point in VASP, after one in r²SCAN+rVV10, 3 runs (12 atoms): 152 to 197 s each on 8 vCPUs (AMD EPYC).", "a crystal's HSE06 single point in VASP, after one in r²SCAN+rVV10 (12 atoms): 718 s on 16 vCPUs (AMD EPYC).", "a crystal's single points in VASP, in r²SCAN+rVV10, r²SCAN, PBEsol and the LDA, with Bader's charges by critic2, 2 runs (12 atoms): 179 to 240 s each on 16 vCPUs (AMD EPYC).", "a crystal's HSE06 single point in VASP, after one in r²SCAN+rVV10, 2 runs (12 atoms): 1,148 to 1,197 s each on 32 vCPUs (AMD EPYC).", "a film's single points in VASP, in r²SCAN+rVV10, r²SCAN, PBEsol and the LDA, with Bader's charges by critic2 (12 atoms): 173 s on 8 vCPUs (Intel Xeon).", "a crystal's r²SCAN+rVV10 relaxation in VASP, with steps from PET-MAD, 2 runs (12 atoms): 330 to 446 s each on 8 vCPUs (Intel Xeon).", "a molecule's r²SCAN+rVV10 relaxation in VASP, and its single points in the other functionals (3 atoms): 457 s on 16 vCPUs (AMD EPYC)."]}